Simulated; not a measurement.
{"material": "amorphous In₇₇Sn₁₇Ga₆ oxide", "family": "amorphous oxide semiconductors", "design": {"base": "In", "second": "Sn", "second_percent": 17, "third": "Ga", "third_percent": 6, "fourth": null, "fourth_percent": 0}, "nominal_atomic_percent": {"Ga": 2.32, "In": 29.79, "O": 61.32, "Sn": 6.58}, "method": "One cell of this glass, which learned potentials quenched from the melt and DFT then relaxed. One cell's values scatter about the glass's. Springs kept the hot anions from pairing. So fast a quench leaves more disorder than a real glass has, and the composition may really crystallise or unmix. VASP then calculated the cells in r²SCAN+rVV10 at one k-point, without spin. A cell counts as relaxed if no force is over 0.15 eV/Å. A learned potential proposes how the ions follow a strain or a field, and directions in which it slides are pinned. That can leave one cell's modulus a fifth too high. The moduli are Voigt's averages, an upper bound. Neighbours are counted within 1.32 times the cation's usual distance to its three nearest anions, and their means are over the cations. The mean bond length averages each kind of bond's median. The formation energy is from the elements' crystals and molecules, whose runs had their own cutoff and k-meshes, with no correction. The electrons' responses are plain r²SCAN's. ε∞ is from our DFT code, by perturbation theory on a 3×3×3 mesh, with the cells as VASP had relaxed them. The ions' part of κ is VASP's, with Born charges from a finite field at one k-point. The spectrum is VASP's, of independent electrons on a 3×3×3 mesh, with the empty bands raised by HSE06's shift. Tauc's line is fitted where α is 30,000 to 200,000 per cm, and no gap is given where it ends well below the cells' lowest transitions. The index is at 633 nm, from our DFT code's ε∞, with that spectrum's dispersion.", "check_against_measurements": {"summary": "Against measurements on dense films and bulk glasses of oxides and oxynitrides, this method's mean error, and its root-mean-square error in a change, were: density 1% low and 5% (45 cases); Young's modulus 18% low and 21% (29 cases); index 1% high and 3% (34 cases); dielectric constant κ 3% low and 37% (76 cases); Tauc gap 13% low and 23% (31 cases, and 1 with no value). Over amorphous materials of all sorts, they were 1% high and 2% for 50 bond lengths, and 1% high and 13% for 53 coordination numbers. No formation energy or thermal conductivity was compared. Those cases had ε∞ from VASP's finite field at one k-point, so the index and κ with our DFT code's ε∞ haven't been compared with measurements.", "properties": {"density": {"bar": "met", "least_change_taken_as_resolved": "12%"}, "Young's modulus": {"bar": "missed, with an error in a change of 21% (23% among films), against a bar of 11% and 64% for predicting no change", "least_change_taken_as_resolved": "26%"}, "refractive index": {"bar": "missed, with an error in a change of 4.1% among films, against a bar of 3.5% and 19% for predicting no change", "least_change_taken_as_resolved": "7%"}, "dielectric constant κ": {"bar": "missed, with an error in a change of 37% (45% among films), against a bar of 15% and 90% for predicting no change", "least_change_taken_as_resolved": "57%"}, "mean bond length": {"bar": "missed, with an error in a change of 2.7% among films, against a bar of 2% and 22% for predicting no change", "least_change_taken_as_resolved": "4%"}, "mean coordination number": {"bar": "missed, with an error in a change of 13% (15% among films), against a bar of 10% and 69% for predicting no change", "least_change_taken_as_resolved": "17%"}}}, "atoms_in_the_cell": {"Ga": 2, "In": 30, "O": 62, "Sn": 7}, "density_g_per_cm3": 6.744, "youngs_modulus_gpa": 99.102, "mean_coordination": 5.667, "mean_bond_length_angstrom": 2.132, "formation_energy_ev_per_atom": -1.783, "static_dielectric_constant": 16.904, "refractive_index": 2.185, "bulk_modulus_gpa": 102.697, "shear_modulus_gpa": 37.002, "electronic_dielectric_constant": 4.462, "hse06_gap_between_levels_at_gamma_ev": 2.164, "failures": [], "structure_from_the_learned_potential": {"cubic_cell_side_angstrom": 11.011, "positions_angstrom": {"Ga": [[2.658, 1.593, 7.862], [8.967, 4.172, 1.446]], "In": [[7.898, 4.455, 5.773], [5.19, 2.456, 6.182], [9.491, 6.456, 9.023], [4.251, 3.222, 10.13], [3.79, 0.395, 2.101], [10.334, 7.142, 2.155], [0.508, 10.015, 2.928], [6.443, 2.684, 2.208], [2.621, 4.331, 6.659], [1.155, 4.74, 0.175], [7.478, 3.784, 8.995], [10.474, 8.049, 5.245], [9.214, 1.471, 10.496], [10.616, 3.906, 7.718], [1.414, 7.011, 8.056], [2.722, 10.285, 5.696], [0.247, 2.234, 2.215], [10.729, 10.02, 8.022], [1.956, 8.381, 0.369], [5.872, 10.666, 4.687], [9.301, 9.103, 10.671], [5.441, 8.422, 1.986], [7.045, 8.806, 7.987], [3.51, 9.713, 8.87], [1.364, 0.744, 10.723], [0.123, 1.498, 5.546], [6.148, 0.251, 10.631], [4.381, 6.313, 9.61], [8.072, 1.05, 7.542], [7.505, 7.805, 4.666]], "O": [[4.372, 2.16, 3.109], [6.392, 6.918, 3.116], [5.808, 4.699, 9.904], [0.384, 5.372, 9.119], [5.477, 7.189, 0.268], [6.464, 0.757, 6.258], [6.906, 9.395, 3.343], [7.908, 7.663, 9.654], [6.958, 3.158, 7.081], [3.985, 3.976, 5.1], [10.742, 8.141, 9.314], [9.766, 6.261, 4.183], [3.983, 10.337, 3.974], [3.59, 1.063, 6.323], [0.041, 2.42, 0.103], [6.35, 6.036, 5.696], [3.007, 4.862, 10.242], [3.443, 8.846, 6.932], [3.969, 6.874, 4.626], [0.674, 8.498, 6.811], [3.973, 3.156, 7.851], [1.252, 2.632, 7.118], [0.947, 10.714, 4.841], [5.191, 1.974, 0.541], [2.841, 1.736, 9.699], [9.904, 3.638, 3.016], [1.708, 5.187, 3.813], [10.585, 10.898, 10.022], [1.979, 3.336, 1.58], [0.033, 8.946, 1.118], [1.54, 6.561, 1.31], [8.684, 8.063, 6.333], [10.097, 0.604, 2.851], [6.055, 8.833, 5.949], [5.596, 7.278, 8.201], [5.311, 10.333, 1.251], [8.175, 10.658, 0.61], [6.593, 3.767, 4.181], [2.749, 10.192, 10.777], [4.021, 5.186, 2.559], [9.861, 0.383, 6.646], [5.531, 10.094, 9.034], [7.032, 0.975, 3.317], [8.514, 5.028, 10.315], [9.352, 2.557, 8.635], [10.338, 5.333, 1.058], [7.214, 1.619, 9.484], [8.823, 5.155, 7.555], [7.217, 4.806, 1.685], [1.18, 2.739, 4.207], [8.519, 7.609, 1.152], [9.517, 9.068, 3.524], [8.325, 2.475, 1.081], [3.354, 8.36, 2.057], [3.288, 6.117, 7.445], [0.979, 7.976, 3.662], [2.763, 7.762, 9.538], [1.695, 0.509, 1.896], [0.717, 5.272, 6.348], [8.508, 10.157, 8.585], [9.809, 3.359, 5.695], [1.831, 10.844, 7.966]], "Sn": [[2.95, 3.557, 3.296], [8.354, 10.653, 2.652], [2.595, 6.822, 3.067], [5.415, 5.406, 3.984], [10.923, 4.591, 4.487], [7.228, 6.284, 0.258], [4.682, 7.35, 6.45]]}}, "structure_relaxed_by_dft": {"cubic_cell_side_angstrom": 11.001, "positions_angstrom": {"Ga": [[2.65, 1.591, 7.851], [8.956, 4.17, 1.44]], "In": [[7.894, 4.444, 5.755], [5.182, 2.441, 6.174], [9.463, 6.463, 8.979], [4.247, 3.218, 10.121], [3.78, 0.388, 2.08], [10.314, 7.14, 2.161], [0.509, 10.005, 2.936], [6.435, 2.674, 2.208], [2.621, 4.333, 6.647], [1.144, 4.737, 0.163], [7.459, 3.782, 8.985], [10.48, 8.018, 5.25], [9.204, 1.471, 10.478], [10.607, 3.897, 7.712], [1.419, 7.017, 8.058], [2.728, 10.255, 5.676], [0.244, 2.223, 2.206], [10.704, 10.013, 8.001], [1.956, 8.377, 0.376], [5.862, 10.654, 4.676], [9.299, 9.102, 10.66], [5.446, 8.418, 1.998], [7.033, 8.811, 7.985], [3.508, 9.716, 8.866], [1.361, 0.734, 10.702], [0.104, 1.49, 5.517], [6.151, 0.252, 10.626], [4.377, 6.314, 9.608], [8.056, 1.056, 7.53], [7.516, 7.796, 4.678]], "O": [[4.366, 2.142, 3.113], [6.4, 6.907, 3.119], [5.795, 4.701, 9.889], [0.377, 5.374, 9.104], [5.475, 7.198, 0.27], [6.447, 0.739, 6.263], [6.916, 9.38, 3.352], [7.901, 7.672, 9.649], [6.946, 3.154, 7.066], [3.986, 3.97, 5.091], [10.735, 8.134, 9.295], [9.736, 6.247, 4.193], [3.977, 10.308, 3.949], [3.585, 1.044, 6.309], [0.039, 2.424, 0.093], [6.348, 6.026, 5.697], [2.998, 4.856, 10.227], [3.449, 8.836, 6.931], [3.97, 6.866, 4.617], [0.689, 8.502, 6.8], [3.97, 3.154, 7.838], [1.245, 2.63, 7.101], [0.949, 10.699, 4.844], [5.185, 1.974, 0.545], [2.841, 1.733, 9.696], [9.903, 3.64, 3.009], [1.703, 5.181, 3.802], [10.575, 10.884, 10.009], [1.981, 3.33, 1.569], [0.031, 8.946, 1.121], [1.534, 6.551, 1.308], [8.695, 8.06, 6.363], [10.083, 0.612, 2.902], [6.058, 8.825, 5.944], [5.597, 7.271, 8.199], [5.33, 10.326, 1.259], [8.179, 10.657, 0.62], [6.594, 3.758, 4.17], [2.769, 10.191, 10.791], [4.021, 5.174, 2.548], [9.835, 0.381, 6.624], [5.528, 10.096, 9.02], [7.04, 0.982, 3.331], [8.506, 5.034, 10.293], [9.343, 2.551, 8.624], [10.322, 5.344, 1.053], [7.195, 1.628, 9.473], [8.807, 5.145, 7.534], [7.198, 4.803, 1.68], [1.183, 2.733, 4.201], [8.502, 7.621, 1.162], [9.516, 9.046, 3.536], [8.314, 2.467, 1.08], [3.36, 8.349, 2.052], [3.282, 6.117, 7.432], [0.989, 7.966, 3.672], [2.762, 7.765, 9.538], [1.678, 0.504, 1.895], [0.706, 5.275, 6.331], [8.495, 10.166, 8.593], [9.794, 3.344, 5.687], [1.812, 10.833, 7.981]], "Sn": [[2.947, 3.545, 3.288], [8.35, 10.64, 2.655], [2.597, 6.812, 3.06], [5.416, 5.4, 3.975], [10.913, 4.586, 4.482], [7.228, 6.29, 0.258], [4.686, 7.339, 6.445]]}}, "run_times": ["r²SCAN response to a field in our DFT code, 4 runs (98 to 101 atoms): 32 s each on one H100."]}